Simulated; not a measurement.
{"formula": "Sr2MgZn7", "space_group": "P-4m2", "property": "electron–phonon coupling and superconductivity", "method": {"name": "Harmonic phonons and their coupling to the electrons by linear response in r²SCAN, without spin–orbit coupling, and then the isotropic Eliashberg equations, with an assumed μ* of 0.13, the conventional value (arXiv:cond-mat/9604124), which we take at the phonons' root mean square energy", "program": "dft", "known_error": "In our tests on 39 superconductors it gave 0.3 to 5.5 times the measured transition temperature, and typically 1.3 times, on 20 its λ was typically 1.5 times the value inferred from experiment, and a few metals that hardly superconduct, or don't, got transitions of up to 12 K."}, "notes": ["The mesh of phonons stands for a supercell 11 Å wide. The electrons' smearing of 0.4 eV, with which the phonons were calculated, can hide a weak charge-density wave. For the sums over the Fermi surface, the phonons and their coupling were interpolated onto a much denser mesh.", "Our own script gets the gap at 0 K, which is Δ and not 2Δ, from the isotropic transition by Mitrović's fit, the coherence length from that gap, and the penetration depth from λ and the plasma energy, as means over directions for a crystal without defects."], "values": {"electron_phonon_coupling_lambda": 0.59, "lambda_by_the_element_that_moves": {"Sr": 0.11, "Mg": 0.03, "Zn": 0.44}, "three_lowest_branches_share_of_lambda_percent": 34, "most_strongly_coupled_share_of_the_zone_that_gives_half_of_lambda_percent": 44, "superconducting_temperature_K": 1.4, "superconducting_temperature_at_other_mu_star_K": {"0.10": 2.1, "0.16": 0.86}, "superconducting_temperature_anisotropic_K": 1.4, "superconducting_temperature_by_mcmillans_formula_K": 1.6, "superconducting_temperature_by_allen_and_dynes_formula_K": 1.7, "superconducting_gap_meV": 0.21, "gap_spread_percent": 26, "london_penetration_depth_nm": 43, "coherence_length_nm": 450, "sommerfeld_coefficient_with_phonon_enhancement_mJ_per_K2_per_mol_of_formula_units": 19, "states_of_both_spins_at_fermi_level_per_eV_per_atom": 0.5, "plasma_energy_eV": 5.8, "root_mean_square_fermi_speed_1e6_m_per_s": 0.74, "coupling_weighted_logarithmic_mean_phonon_energy_meV": 9.3, "coupling_weighted_root_mean_square_phonon_energy_meV": 13, "lambda_times_mean_square_phonon_energy_meV2": 94, "phonon_energy_below_which_half_of_lambda_lies_meV": 10, "highest_phonon_energy_meV": 30}, "structure": {"cell": {"a": 4.341, "c": 11.098}, "sites": [["Sr", "2g", 0, 0.5, 0.2626], ["Mg", "1a", 0, 0, 0], ["Zn", "1b", 0.5, 0.5, 0], ["Zn", "1c", 0.5, 0.5, 0.5], ["Zn", "1d", 0, 0, 0.5], ["Zn", "2g", 0, 0.5, 0.6224], ["Zn", "2g", 0, 0.5, 0.8538]], "relaxed_in": "r²SCAN", "starting_structure": "a calculated one from the Alexandria database"}, "ground_state": {"method": "r²SCAN", "program": "dft", "energy_above_hull_meV_per_atom": 21, "magnetic_order": "none"}, "notes_on_the_results": {"notes": ["The anisotropic transition temperature is from equations that let the gap vary over the Fermi surface, and follow the density of states away from the Fermi level. At a quarter of that temperature, the middle 90% of the states at the Fermi level have gaps of 0.19 to 0.25 meV, a spread of 26% of their mean.", "With an eighth of the points on the mesh for the Fermi surface, λ comes out within 1%, and the transition within 0.1 K. The full mesh's density of states is within 3% of the converged one. The phonons' own mesh wasn't refined. The phonons were calculated directly at none of the wavevectors that would double the primitive cell, so an instability there could be missed."]}, "run_times": {"this_property": ["r²SCAN single point, 2 runs (10 atoms): 11 s (50 k-points) and 38 s (384 k-points) on 4 vCPUs (Intel Xeon).", "r²SCAN relaxation (10 atoms, 196 k-points, 4 steps): 9 s on 16 vCPUs (Intel Xeon).", "r²SCAN DFPT electron–phonon coupling with its ground state, Boltzmann resistivity and Eliashberg equations (10 atoms, 243 k-points, 9-point q-mesh, 4,608-point fine k- and q-mesh): 28 min on 60 vCPUs (Intel Xeon).", "Together these used 28 vCPU-hours."]}}